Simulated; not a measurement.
{"step": "N–H → bare N + H in a nearby bond", "site": "a dangling bond on N, backed by two Si", "place": "0.1 Å into the amorphous Si₃N₄ from interface 1, Si(001) under Si₃N₄", "stack": "Si₃N₄ on Si(001)", "series": ["H that leaves one passivated site, to end in a nearby bond (at H128, a dangling bond on N, backed by two Si) in a stack of Si₃N₄ on Si(001), by the charge", "the step X–H → bare X + H in a nearby bond (X is the site's own atom), at the dangling bonds in a stack of Si₃N₄ on Si(001)"], "model": "The clean cell has 253 atoms and is 11.5 × 11.5 Å in the plane. It repeats 19 Å of Si and 10 Å of amorphous Si₃N₄, with no vacuum. In the plane the Si has r²SCAN's lattice constant (a = 5.444 Å). The film is one small network of about 2.9 g/cm³, which stands in for the glass. 12% of its atoms are H, which its band edges and permittivity leave out. The channel's atoms with one, two and three bonds to N number 1, 6 and 2 at interface 1, and 2, 5 and 3 at interface 2. The cell has one twofold N atom and one fourfold N atom. The cell is one of 48 networks that were annealed by switching bonds under a model of springs, with 18 H atoms on chosen sorts of site. The learned potential PET-MAD relaxed the lowest, and r²SCAN chose among eight for a low energy, a clean gap, a small field in the channel and a usual density. The cell was aged until 47 anneals and pushes with PET-MAD proposed nothing that r²SCAN put 0.01 eV lower. r²SCAN then relaxed its atoms and its period. A real interface has many local structures, and this is only one.", "method": "Plane-wave PAW DFT in our DFT code, with waves that fade out about a cutoff of 510 eV and end at 561, the one k-point (¼, ¼, ¼) and 0.01 eV of Gaussian smearing. A model of springs sketched routes for this step, with its possible partners and the sides from which they meet. A learned potential followed those, and proposed 2 routes. The meta-GGA r²SCAN took a single point at each one's top, and relaxed the ends of each, with all atoms free in a fixed lattice. It ran a climbing-image nudged elastic band of five inner images on 1 of them. The screened hybrid HSE06 then relaxed that route's ends and band again. The values in the double range-separated hybrid HISS are single points on HSE06's structures. The values in the GGA RPBE are single points on r²SCAN's structures. The periodic images of each stage's fitted dipole are removed by this study's own model of layered dielectrics. Every functional's start, top and end were solved with a search for lower electronic states. This is one step at one site of one model, and another mechanism can be lower. The energies have no vibrations, tunnelling or temperature.", "known_errors": "Against 10 measured activation energies of H₂'s reaction with dangling bonds and of the H's loss, with zero-point terms, HSE06 was 0.35 eV off on average (16% of their size). That missed our marks, but beat predicting no change between like cases. The others' mean misses were: HISS 0.36 eV (17%), r²SCAN 0.39 eV (18%). At the Si and Ge of a channel, its barriers counted from H₂ in the gas were on average 0.33 eV too low (21%), and its energies to free an H atom 0.48 eV too high (18%). Some of the measured barriers count from H₂ dissolved in the oxide, which could move that first error by 0.1 eV (6%) either way. Those are all in Si, SiGe, SiC or SiO₂, and no other material's, passivant's or step's energy was checked. In 162 cases drawn at random, a wider search from another seed found a top over 0.1 eV lower in r²SCAN for 11, by up to 1.05 eV (65% of its barrier). In 124 cases, VASP's r²SCAN barrier on the same structures differed by 0.01 eV on average (0.9%).", "conventions": "The reaction energy is the end's less the start's. Each is this route's own local minimum, with the reactants or the products side by side, and their lowest form can lie well under it. Atoms keep their numbers in the clean stack, but for added ones and the site's own H, which follow those, and z runs across the layers. Each near atom is given in one periodic image, so a bond may cross the cell's edge. An IAO charge is an atom's charge in our DFT code's intrinsic atomic orbitals.", "bonds_in_HSE06": {"broken": ["Si107–Si111", "N127–H254"], "formed": ["Si107–H254", "Si111–H254"]}, "barrier_eV": {"HSE06": 2.48, "HISS": 2.71, "r²SCAN": 2.32, "RPBE": 2.23}, "reverse_barrier_eV": {"HSE06": 0.76, "HISS": 0.96, "r²SCAN": 0.74, "RPBE": 0.55}, "reaction_energy_eV": {"HSE06": 1.72, "HISS": 1.74, "r²SCAN": 1.58, "RPBE": 1.68}, "agreement_of_the_functionals": {"spread_of_the_barrier": "0.48 eV, or 19% of HSE06's barrier", "all_give_the_reaction_energy_one_sign": true}, "paths": {"HSE06": {"distance_along_it_angstrom": [0.0, 0.52, 1.04, 1.62, 2.09, 2.44, 2.89], "uncorrected_energy_eV": [0.0, 0.15, 0.95, 2.49, 2.0, 1.79, 1.73], "lengths_angstrom": {"Si107–Si111": [2.38, 2.39, 2.48, 2.63, 2.87, 3.03, 3.15], "Si107–H254": [3.23, 2.89, 2.4, 1.84, 1.56, 1.53, 1.52], "Si111–H254": [2.34, 2.2, 1.88, 1.72, 1.81, 1.79, 1.76], "N127–H254": [1.01, 1.02, 1.04, 1.55, 2.03, 2.24, 2.4]}}, "r²SCAN": {"distance_along_it_angstrom": [0.0, 0.53, 1.08, 1.6, 2.08, 2.52, 2.9], "uncorrected_energy_eV": [0.0, 0.16, 1.06, 2.32, 1.87, 1.63, 1.59], "lengths_angstrom": {"Si107–Si111": [2.38, 2.39, 2.49, 2.61, 2.84, 3.06, 3.15], "Si107–H254": [3.23, 2.88, 2.35, 1.84, 1.56, 1.53, 1.53], "Si111–H254": [2.34, 2.2, 1.85, 1.72, 1.79, 1.76, 1.74], "N127–H254": [1.02, 1.02, 1.06, 1.56, 2.04, 2.29, 2.41]}}}, "hydrogen's_vibrations_in_r²SCAN": {"moving_atoms_with_all_others_held": ["H254"], "harmonic_modes_per_cm": {"start": [364, 1137, 3352], "top": ["1234i", 726, 1427], "end": [528, 690, 2026]}, "zero_point_energy_to_add_eV": {"barrier": {"H": -0.167, "D": -0.118}, "reverse_barrier": {"H": -0.068, "D": -0.048}, "reaction_energy": {"H": -0.1, "D": -0.07}}}, "rates": {"about": "Estimates as (kT/h) exp(−barrier/kT), with any zero-point term above, and with no entropy or tunnelling. They are for atoms that already lie as at that end, so the supply of a reactant isn't in them. A barrier under 0.15 eV has none, nor has a path with no top between its ends, or an end that is held or that lies over a dip. The isotope ratio is from the harmonic partition functions of the modes above. An error of 0.1 eV is a factor of 18 at 125 °C, and of 6 at 400 °C.", "forward at 125 °C": {"log10_per_second": {"HSE06": -16.4, "HISS": -19.3, "r²SCAN": -14.3, "RPBE": -13.2}, "spread_in_decades": 6.1, "rate_over_that_with_D_for_every_moving_H": 4.7}, "forward at 400 °C": {"log10_per_second": {"HSE06": -4.2, "HISS": -5.9, "r²SCAN": -3.0, "RPBE": -2.3}, "spread_in_decades": 3.6, "rate_over_that_with_D_for_every_moving_H": 2.6}, "reverse at 125 °C": {"log10_per_second": {"HSE06": 4.2, "HISS": 1.6, "r²SCAN": 4.4, "RPBE": 6.8}, "spread_in_decades": 5.2, "rate_over_that_with_D_for_every_moving_H": 2.0}, "reverse at 400 °C": {"log10_per_second": {"HSE06": 8.0, "HISS": 6.5, "r²SCAN": 8.1, "RPBE": 9.5}, "spread_in_decades": 3.0, "rate_over_that_with_D_for_every_moving_H": 1.7}}, "electrons_in_HSE06": {"gap of Si, eV": 1.13, "start": {"iao_charges": {"H254": 0.32, "N127": -1.02, "Si107": -0.1, "Si111": 0.86}}, "top": {"iao_charges": {"H254": 0.16, "N127": -1.11, "Si107": -0.11, "Si111": 1.03}}, "end": {"iao_charges": {"H254": -0.12, "N127": -1.13, "Si107": 0.15, "Si111": 1.09}}}, "ends_in_HSE06": {"start": [{"atom": "H254", "bonds_angstrom": {"N127": 1.015}}, {"atom": "N127", "bonds_angstrom": {"H254": 1.015, "Si183": 1.708, "Si111": 1.737}, "bond_angles_degrees": [111.6, 113.9, 128.9]}, {"atom": "Si107", "bonds_angstrom": {"Si116": 2.329, "Si98": 2.366, "Si111": 2.379, "Si96": 2.38}, "bond_angles_degrees": [97.1, 98.7, 109.7, 110.6, 114.1, 122.5]}, {"atom": "Si111", "bonds_angstrom": {"N127": 1.737, "N151": 1.76, "Si102": 2.348, "Si107": 2.379}, "bond_angles_degrees": [102.1, 105.4, 108.9, 109.6, 113.3, 117.0]}], "end": [{"atom": "H254", "bonds_angstrom": {"Si107": 1.525, "Si111": 1.759}, "bond_angles_degrees": [146.9]}, {"atom": "N127", "bonds_angstrom": {"Si111": 1.619, "Si183": 1.642}, "bond_angles_degrees": [121.6]}, {"atom": "Si107", "bonds_angstrom": {"H254": 1.525, "Si116": 2.313, "Si98": 2.331, "Si96": 2.366}, "bond_angles_degrees": [99.4, 100.7, 106.2, 109.6, 117.2, 122.1]}, {"atom": "Si111", "bonds_angstrom": {"N127": 1.619, "N151": 1.708, "H254": 1.759, "Si102": 2.338}, "bond_angles_degrees": [90.6, 93.4, 108.5, 114.8, 115.9, 123.9]}]}, "near_atoms_in_HSE06_angstrom": {"start": {"H254": [-0.29, -0.58, 1.18], "N127": [-1.02, 0.13, 1.11], "Si111": [-0.77, 1.28, -0.16], "Si107": [1.1, 0.62, -1.48], "Si183": [-2.49, -0.42, 1.78], "N151": [-0.59, 2.88, 0.55], "H152": [0.15, 2.84, 1.26], "N222": [-0.02, -2.92, 1.32], "Si102": [-2.55, 0.97, -1.65], "Si116": [3.08, 1.07, -0.32], "Si98": [1.14, -1.4, -2.7], "H150": [-0.53, 1.42, 3.42], "N245": [-2.65, -2.15, 1.81], "H119": [2.95, 2.56, -0.5], "Si96": [1.19, 2.49, -2.94], "N201": [-3.9, 0.18, 0.92], "Si163": [-1.29, -2.95, 2.56], "Si161": [1.56, -3.19, 2.04], "H144": [-0.14, -1.46, 3.98], "N231": [-2.51, -0.08, 3.56], "N234": [1.73, -2.2, 3.46], "N149": [-0.03, 1.98, 4.11], "Si110": [-4.31, 1.43, -0.23], "Si113": [-0.64, 4.45, -0.24], "N143": [-0.88, -2.14, 4.04], "H142": [-2.66, 3.0, 3.26]}, "top, those over 0.1 Å from the start": {"H254": [0.0, 0.0, 0.0], "N127": [-1.01, 0.24, 1.15], "Si111": [-0.98, 1.41, -0.03], "Si107": [1.08, 0.51, -1.4], "Si96": [1.13, 2.44, -2.87]}, "end, those over 0.1 Å from the start": {"H254": [0.26, 0.55, -0.62], "N127": [-1.09, 0.37, 1.36], "Si111": [-1.06, 1.43, 0.14], "Si107": [1.36, 0.56, -1.67], "N151": [-0.51, 2.99, 0.55], "H152": [0.19, 2.94, 1.29], "Si98": [1.21, -1.48, -2.79], "H150": [-0.49, 1.48, 3.31], "H142": [-2.7, 2.91, 3.29]}}, "run_times": ["r²SCAN relaxation in our DFT code (253 atoms): 48 s on 16 vCPUs (AMD EPYC).", "r²SCAN single point with a search for lower states in our DFT code, 4 runs (253 atoms): 81 to 207 s each on 16 vCPUs (AMD EPYC, Intel Xeon).", "sketches of the reaction's routes from a model of springs: 4 s on 2 vCPUs (Intel Xeon).", "searches for saddles and their ends with a learned potential, and not DFT (253 atoms): 7 s on one shared H100.", "r²SCAN single point in our DFT code, 2 runs (253 atoms): 51 to 56 s each on 16 vCPUs (Intel Xeon).", "r²SCAN relaxation of a reaction's end in our DFT code, 4 runs (253 atoms): 136 to 465 s each on 16 vCPUs (Intel Xeon).", "r²SCAN elastic band in our DFT code (253 atoms): 1,366 s on 16 vCPUs (Intel Xeon).", "HSE06 relaxation in our DFT code (253 atoms): 280 s on 16 vCPUs (AMD EPYC).", "HSE06 single point with a search for lower states in our DFT code (253 atoms): 389 s on 32 vCPUs (AMD EPYC).", "HSE06 relaxation of a reaction's end in our DFT code, 2 runs (253 atoms): 311 to 334 s each on 16 vCPUs (AMD EPYC).", "HSE06 elastic band in our DFT code (253 atoms): 66 s on one H100.", "HSE06 single point with a search for lower states in our DFT code, 3 runs (253 atoms): 32 to 37 s each on one H100.", "HISS single point with a search for lower states in our DFT code, 3 runs (253 atoms): 47 to 81 s each on one H100.", "HISS single point with a search for lower states in our DFT code (253 atoms): 376 s on 32 vCPUs (AMD EPYC).", "RPBE single point with a search for lower states in our DFT code, 4 runs (253 atoms): 60 to 129 s each on 16 vCPUs (AMD EPYC).", "r²SCAN displacements of hydrogen in our DFT code, 3 runs (253 atoms): 112 to 269 s each on 16 vCPUs (AMD EPYC, Intel Xeon)."]}